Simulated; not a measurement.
{"formula": "GdRh", "space_group": "Pm-3m", "property": "sound speeds, the Debye temperature, and rough estimates of the thermal conductivity", "method": {"name": "Christoffel's equation for sound, starting from the crystal as relaxed in PBE+D3", "program": "dft", "run_in": "PBE+D3", "by_quantity": ["Debye temperature, longitudinal speed of sound, transverse speed of sound: PBE+D3, from the elastic constants"], "in_general": "The elastic constants, from strained cells in the ground state's own method, give the speeds and the Debye temperature. Cahill's model gives the conductivity of a glass, and Slack's formula a rough one for the crystal, with no scattering calculated and the anharmonicity guessed from Poisson's ratio. In our test on 51 measured crystals, with r²SCAN's elastic constants, Slack's was typically off by a factor of 2.6, either way. The ground state's own program gives the stresses. Our own scripts fit the elastic constants to them, and apply the published formulas."}, "values": {"longitudinal_sound_speed_of_a_polycrystal_in_km/s": 3.74, "shear_sound_speed_of_a_polycrystal_in_km/s": 1.62, "Debye_mean_of_the_sound_speeds_in_km/s": 1.83, "highest_sound_speed_in_any_direction_in_km/s": 3.83, "lowest_sound_speed_in_any_direction_in_km/s": 1.42, "acoustic_impedance_of_a_polycrystal_in_MRayl": 40.6, "Debye_temperature_from_the_elastic_constants_in_K": 201, "least_lattice_thermal_conductivity_at_300_K_by_Cahill's_model_in_W/(m_K)": 0.5, "lattice_thermal_conductivity_at_300_K_by_Slack's_formula_in_W/(m_K)": null}, "structure": {"cell": {"a": 3.413}, "sites": [["Gd", "1a", 0, 0, 0], ["Rh", "1b", 0.5, 0.5, 0.5]], "relaxed_in": "PBE+D3", "starting_structure": "a measured one from the Crystallography Open Database"}, "notes_on_the_results": {"notes": ["Sound, from the elastic constants by the DFT code's PBE+D3: in a polycrystal 3.74 km/s lengthwise and 1.62 in shear, from a bulk modulus of 114 GPa, a shear modulus of 28.5 GPa and a density of 10.86 g/cm³. Its acoustic impedance is 40.6 MRayl.", "The three waves' speeds in km/s are 3.63, 1.77 and 1.77 along a. Over all directions they range from 1.42 to 3.83.", "Debye temperature: 201 K, from a mean speed of 1.83 km/s, which is over the single crystal's directions and weights the slowest waves most.", "Cahill's model gives 0.50 W/(m K) at 300 K for the conductivity that its lattice would have as a glass, which is roughly the least that it could have.", "In PBE+D3 it is a metal, whose electrons carry and scatter heat, so Slack's estimate is left out."]}, "run_times": {"this_calculation": ["PBE+D3 relaxation in a fixed cell for the elastic constants, 2 runs (2 atoms, 24×24×24 k-mesh, spin-polarised, 1 step): 20 to 22 s each on 16 vCPUs (AMD EPYC).", "PBE+D3 relaxation in a fixed cell for the elastic constants (2 atoms, 24×24×24 k-mesh, spin-polarised, 1 step): 16 s on 4 vCPUs (AMD EPYC).", "Together these used 12 vCPU-minutes."]}}